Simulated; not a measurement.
{"formula": "TiCu4Zn", "space_group": "Pmmm", "property": "orbital make-up of the electronic states", "method": {"name": "r²SCAN, with Löwdin's projections of the states", "program": "our DFT code", "known_error": "In our tests on 61 crystals, our DFT code and VASP agreed within 0.05 eV on a centre and 1 point on a share nine times in ten, but another choice of orbitals often changes a share by 10 to 60% of itself, and typically moves a centre by 0.1 eV, or by 0.3 for an early metal's d and 0.7 for a metal's p."}, "notes": ["Our DFT code projects the states on free atoms' orbitals, made orthogonal by Löwdin's method, and our own script averages over energy, so counts and shares are approximate.", "A shell's centre is the mean energy of the middle 80% of its filled states, over all its element's atoms, and its marks are the means around their 10% and 90% points. Its count includes its share of the bonds, so a formally empty shell has one too.", "In our tests against measurement (in arXiv:1505.05245 and arXiv:2007.11150), r²SCAN put the d states of Zn and Cd 1.6 to 3.2 eV too high.", "Energies are from the Fermi level, and states are counted down to −12 eV, or −17 for Ti 3d and Zn 3d. A shell may have gaps between its marks, so its centre is a mean and needn't be a level. Weight in a distant band can pull a mark far out, and the centre too.", "Densities of states are of both spins, and are converged to about 5%, except beside narrow peaks and in dips. Those at the Fermi level are averaged over about 0.1 eV, so beside a steep edge they take in its tail.", "The rest of the states lies in shells that aren't named, such as most elements' outer s, or in no orbital, as between the atoms. Most metals' empty p shells aren't projected on, so their neighbours' counts and shares take in part of that weight."], "structure": {"cell": {"a": 2.61, "b": 3.614, "c": 8.019}, "sites": [["Ti", "1a", 0, 0, 0], ["Cu", "2q", 0, 0, 0.3346], ["Cu", "2t", 0.5, 0.5, 0.1777], ["Zn", "1h", 0.5, 0.5, 0.5]], "relaxed_in": "r²SCAN", "starting_structure": "a calculated one from the Alexandria database"}, "values": {"filled_shells": {"Ti 3d": {"electrons_per_atom": 3.1, "centre_eV": -1.84, "lower_mark_eV": -4.7, "upper_mark_eV": -0.2}, "Cu 3d": {"electrons_per_atom": 9.7, "centre_eV": -3.36, "lower_mark_eV": -4.5, "upper_mark_eV": -2.3}, "Zn 3d": {"electrons_per_atom": 10.0, "centre_eV": -7.71, "lower_mark_eV": -8.1, "upper_mark_eV": -7.0}}, "states_at_the_fermi_level_per_eV_per_atom": 0.47, "mean_states_per_eV_per_atom_in_ranges_from_the_fermi_level": {"−1.5 to 0 eV": 0.47, "−0.3 to 0 eV": 0.49, "0 to 0.3 eV": 0.46, "0 to 1.5 eV": 0.51}, "shares_at_the_fermi_level_percent": {"Ti 3d": 52, "Cu 3d": 15, "the rest": 33}, "states_at_the_fermi_level_per_eV_per_atom_of_its_element": {"Ti 3d": 1.45, "Cu 3d": 0.1, "Zn 3d": 0.008}}, "ground_state": {"method": "r²SCAN", "program": "our DFT code", "energy_above_hull_meV_per_atom": 59, "magnetic_order": "none"}, "notes_on_the_results": {"notes": ["Within 1.5 eV of the Fermi level the density of states, per eV and atom and averaged over about 0.1 eV, is highest (0.60) at +1.45 eV. Within 1.5 eV of the Fermi level it is lowest (0.43) at the lower end of that range."]}, "run_times": {"this_property": ["Our DFT code, r²SCAN single point with density of states (6 atoms, 700 k-points, 3,600-point k-mesh for the density of states): 15 s on 16 vCPUs (AMD EPYC)."]}}